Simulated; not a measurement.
{"formula": "Hf3CoC", "space_group": "Cmcm", "property": "electric field gradients and quadrupole couplings", "method": {"name": "r²SCAN", "program": "dft", "known_error": "In our tests on 74 crystals, none a known magnet or with a U, 83 quadrupole couplings lay typically 10% from the measured ones, but small ones can be far off, and in four salts with nearly degenerate d orbitals Fe's Mössbauer splittings were mostly 1.6 to 3 times too large."}, "notes": ["The gradients are for atoms at rest. Vzz is the tensor's principal value of largest size. A coupling is the size of eQVzz/h, for the isotope's tabulated quadrupole moment Q (Stone, IAEA, INDC(NDS)-0833, 2021). A site's number counts its element's sites in the structure's order.", "Spin–orbit coupling is left out, which can move the gradients at and beside Hf. In our tests it moved some heavy elements' by next to nothing, and Bi's in Bi₂Se₃ by over half.", "The gradients are those of the magnetic state, whose order, uneven filling of the orbitals or slight distortion can give a site a gradient or an asymmetry that the structure's symmetry forbids. Where it makes a site's atoms differ, the largest is given. An NQR line leaves out the hyperfine field of that order, which would split it.", "The remaining notes are on the crystal's structure and ground state.", "r²SCAN puts the magnetic metals Cr, Fe and Co too low in energy beside many of their compounds, so one that has been made can seem unstable, most of all where that element is among its competing phases.", "r²SCAN can give a metal moments that are too large, or that the real one lacks, and can choose the wrong order."], "caution": "Some of these results are doubtful; see the notes after them.", "values": {"sites": {"Hf1": {"Vzz_1e21_V_per_m2": -24.9, "asymmetry": 0.72, "isotope": "177Hf", "quadrupole_coupling_size_MHz": 2026, "highest_NQR_line_MHz": 410}, "Hf2": {"Vzz_1e21_V_per_m2": 20.6, "asymmetry": 0.25, "isotope": "177Hf", "quadrupole_coupling_size_MHz": 1682, "highest_NQR_line_MHz": 358}, "Co": {"Vzz_1e21_V_per_m2": -6.52, "asymmetry": 0.86, "Vzz_axis": "along c", "isotope": "59Co", "quadrupole_coupling_size_MHz": 66.2, "highest_NQR_line_MHz": 13.1}, "C": {"Vzz_1e21_V_per_m2": 0.41, "asymmetry": 0.1}}}, "structure": {"cell": {"a": 3.27, "b": 11.164, "c": 8.76}, "sites": [["Hf", "4c", 0, 0.0669, 0.25], ["Hf", "8f", 0, 0.3673, 0.0642], ["Co", "4c", 0, 0.7482, 0.25], ["C", "4a", 0, 0, 0]], "relaxed_in": "r²SCAN", "starting_structure": "a calculated one from the Open Quantum Materials Database"}, "ground_state": {"method": "r²SCAN", "program": "dft", "energy_above_hull_meV_per_atom": 71, "magnetic_order": "antiferromagnetic"}, "notes_on_the_results": {"notes": ["By Löwdin's projections, Co's d orbitals hold 7.83 electrons, and dxy + dx²−y² − (dxz + dyz)/2 − dz² is −0.07, with z along the axis of Vzz. These counts move charge from anions to cations, so they compare only between sites with like neighbours, and to about 0.03 electron. A positive imbalance makes Vzz more positive, but uneven p orbitals, which aren't counted, often outweigh it.", "At Hf1, Hf2 and C, a coarser mesh of k-points may change the gradient by up to a quarter, or by 0.04 × 10²¹ V/m² where it is small.", "Where the asymmetry is near 1, Vzz's sign and axis say little."]}, "run_times": {"this_property": ["r²SCAN single point with electric field gradients, 2 runs (20 atoms, spin-polarised): 60 s (264 k-points) and 3.5 min (560 k-points) on 16 vCPUs.", "r²SCAN single point (20 atoms, 324 k-points, spin-polarised): 3.6 min on 16 vCPUs (Intel Xeon).", "Together these used 2.2 vCPU-hours."]}}